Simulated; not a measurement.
{"series": "Knocking atoms off bare monoclinic HfO₂(-111), then modified (O replaced by S: 1 in the cell, or 0.8 per nm²), along the normal", "what_changes": "the kicked atoms", "about": "These values are gathered from the members' own records, and the series may have further members that aren't given here. A pair of members is compared in the methods that have both. The methods disagree on it if two put it in opposite orders, each by more than any stated margin, and it's otherwise too close to tell if one is within that margin. Signs are counted likewise. A percentage is null where the mean size is within the margin. Agreement between methods doesn't show that they're right.", "quantities": [{"quantity": "the least kick that takes it off, in eV", "methods_and_checks": ["Molecular dynamics in r²SCAN in VASP, on few k-points, with each threshold found to within 3%. Where surfaces are compared, each has one site, chosen for its few bonds to the host, and beside a foreign atom if any is. It needn't be the easiest site. A group's atoms all get the same velocity, and the threshold for a recoil of just one of them could be quite different. A sample was searched again in other functionals. Three thresholds in r²SCAN were checked against electron-beam damage. A threshold's largest part is the energy to free an atom, which was checked by 24 elements' cohesive energies, without zero-point or spin–orbit terms. In r²SCAN those are a mean of 0.36 eV (6%) off, and the differences between elements 0.51 eV (25%), of which 94% have the right sign. The three thresholds meet the marks that were set beforehand, and those differences miss theirs, of 20%. Neither check has a surface of this sort, so it's unchecked."], "members": [{"member": "Hf from atom 96, with 6 bonds to O and S", "note": "HfOS leaves.", "r²SCAN": 17.3}, {"member": "S from atom 107, with 3 bonds to Hf", "r²SCAN": 8.47}]}, {"quantity": "the frozen removal energy, in eV", "methods_and_checks": ["In VASP, on few k-points. The energy to take the kicked atoms far away with every atom frozen, theirs and the slab's, as single points on the r²SCAN structure. The slab and the free atoms are each neutral, and each the lowest that a few starting spins led to. The other methods start from r²SCAN's electronic states, and only rVV10 has long-range dispersion. Nothing relaxes, so it's more than a desorption energy. It can't be measured."], "members": [{"member": "Hf from atom 96, with 6 bonds to O and S", "r²SCAN": 23.47, "r²SCAN+rVV10": 23.79, "PBEsol": 23.57, "RPBE": 21.27, "HSE06": 23.52}, {"member": "S from atom 107, with 3 bonds to Hf", "r²SCAN": 7.88, "r²SCAN+rVV10": 8.03, "PBEsol": 7.99, "RPBE": 7.16, "HSE06": 7.71}], "agreement": {"margin": 0.1, "all methods": {"on_each_member's_sign": {"agree": 2, "disagree": 0}, "on_each_pair's_order": {"agree": 1, "disagree": 0}}, "r²SCAN+rVV10 against r²SCAN": {"on_each_member's_sign": {"agree": 2, "disagree": 0}, "on_each_pair's_order": {"agree": 1, "disagree": 0}, "mean_difference": 0.235, "mean_absolute_difference_as_percent_of_the_mean_size": 1.5, "mean_absolute_difference_in_changes_between_members_as_percent_of_their_mean_size": 1.1}, "PBEsol against r²SCAN": {"on_each_member's_sign": {"agree": 2, "disagree": 0}, "on_each_pair's_order": {"agree": 1, "disagree": 0}, "mean_difference": 0.105, "mean_absolute_difference_as_percent_of_the_mean_size": 0.7, "mean_absolute_difference_in_changes_between_members_as_percent_of_their_mean_size": 0.1}, "RPBE against r²SCAN": {"on_each_member's_sign": {"agree": 2, "disagree": 0}, "on_each_pair's_order": {"agree": 1, "disagree": 0}, "mean_difference": -1.46, "mean_absolute_difference_as_percent_of_the_mean_size": 9.3, "mean_absolute_difference_in_changes_between_members_as_percent_of_their_mean_size": 9.5}, "HSE06 against r²SCAN": {"on_each_member's_sign": {"agree": 2, "disagree": 0}, "on_each_pair's_order": {"agree": 1, "disagree": 0}, "mean_difference": -0.06, "mean_absolute_difference_as_percent_of_the_mean_size": 0.7, "mean_absolute_difference_in_changes_between_members_as_percent_of_their_mean_size": 1.4}}}]}